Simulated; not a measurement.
{"step": "HCN* → CH* + N*", "face": "Mo₅Si₃(110)", "about": "Part of a network of reactions for the thermal atomic layer deposition of Mo5Si3 on itself. The slab was cut from the crystal at rev-vdW-DF2's lattice (a = 9.661, c = 4.905 Å), and is 6.8 Å thick, with its lowest 39% of atoms held and Si outermost. In rev-vdW-DF2 it had the lowest surface energy of 18 endings of 3 low-index faces that aren't polar, each in its smallest cell, at chemical potentials midway between those of the film's equilibria with its two neighbouring solids. In rev-vdW-DF2's tests of this slab with Cl, CO and an adatom, a finer k-mesh than the energies' moved an energy of adsorption by up to 0.01 eV (0.7%), a wider cell (where the site was the same) by 0.010 eV (0.5%), and more held layers by 0.11 eV (5.8%), where the percentages are of those energies' mean size.", "method": "Plane-wave PAW DFT in our DFT code. rev-vdW-DF2 made the structures and vibrations, from starts that learned potentials proposed, and r²SCAN+rVV10, optB88-vdW and RPBE are single points on those structures. optB88-vdW is close kin to rev-vdW-DF2, so their agreement shows little, and RPBE has no dispersion, so it binds large fragments too weakly. A star marks what is adsorbed. Each fragment is alone in its cell on a clean face, where a film that grows is crowded and rough. Energies are electronic, with no zero-point energy unless they say so. The slab is Mo30Si24, with its lowest 21 atoms held, in a cell of 1.01 nm² by 22.5 Å, with a dipole correction. Its k-mesh is 2×2 shifted for structures and 3×3 for energies, which are extrapolated from a Gaussian smearing of 0.2 eV. Each energy had a search for lower electronic states. rev-vdW-DF2's also tested for a magnet, and the other methods have spin only where it found one. Wavenumbers are with the slab held still, so by the reduced mass the stretch of a bond to one of its atoms is too low, by up to about half where that atom is much the lighter. Reactants and products are each at their lowest found, and apart, from runs that aren't among those timed here. Free molecules and solids were relaxed in rev-vdW-DF2 too, in cells and meshes of their own, and each method has one cutoff for them and the slab. Atoms count as bonded within 1.22 times the sum of their covalent radii plus 0.1 Å, and hollows of different stacking aren't told apart.", "search": "The learned potential PET-MAD began 18 scans and 40 guesses with the bonds half made, and refined the lowest, which it also tried at 24 other places. Another learned potential climbed from 32 copies of the lowest tops. DFT tried 3 of the lowest paths, and a lower one may exist. Moves between sites and conformers are taken to be faster than the step. One calculator jumped between all these structures, which is the likely cause of any warning on its trajectory's energy.", "known_errors": ["Against 15 barriers of small molecules on Ru, Rh, Ir and NiAl, derived from measurements (three are those of functionals that match molecular beams, one of them RPBE), the mean absolute error was 0.41 eV (46% of the mean size) in rev-vdW-DF2, 0.50 (55%) in r²SCAN+rVV10, 0.35 (39%) in optB88-vdW and 0.16 (18%) in RPBE. On average rev-vdW-DF2 put the 7 from the gas 0.56 eV (77%) too low, the 5 splittings on the surface 0.29 eV (31%) too low and the 3 recombinations 0.28 eV (22%) too high. In rev-vdW-DF2, 29 differences between them of over 0.2 eV (0.87 on average) were 58% off, and 86% had the right sign. So rev-vdW-DF2 missed our pass mark (0.2 eV and 25%, with differences under 50% off and 85% right in sign). RPBE met it. Trends between faces are barely tested. No measured case had a halogen, a precursor or a large ligand, or was on Mo or a silicide.", "A random 162 steps were searched again on PET-MAD alone, about three times as hard and from another seed. In rev-vdW-DF2 its top was over 0.1 eV lower (about 14% of a typical barrier) in 24, and that much higher in 11. Only 10 of the lower ones were converged saddles that lead to the products, and those were at most 0.5 eV lower.", "As a test of the program alone, VASP made r²SCAN+rVV10 single points on the same structures for 1099 steps of smaller fragments without spin. Its barriers differed from our DFT code's by a mean 0.004 eV (0.6% of their mean size), and by at most 0.03."], "outcome": "The top is a saddle that was converged on DFT's forces, with a negative curvature along its mode. DFT relaxations from its two sides gave the structures before and after it. Those could stop at 0.05 eV/Å, so either may be a shelf and no true minimum.", "top_above_the_reactants_eV": {"rev-vdW-DF2": 0.82, "r²SCAN+rVV10": 0.88, "optB88-vdW": 0.85, "RPBE": 0.88, "range": "0.06 eV, 7% of their mean size (0.06 eV without RPBE)"}, "top_above_the_free_molecule_eV": {"rev-vdW-DF2": -0.83, "r²SCAN+rVV10": -0.89, "optB88-vdW": -0.7, "RPBE": 0.02, "range": "0.91 eV, 149% of their mean size (0.19 eV without RPBE)", "signs": "too near zero to tell"}, "reaction_energy_eV": {"rev-vdW-DF2": -0.75, "r²SCAN+rVV10": -0.85, "optB88-vdW": -0.79, "RPBE": -0.76, "range": "0.10 eV, 13% of their mean size (0.10 eV without RPBE)", "signs": "agree"}, "rates": {"about": "By transition-state theory, at kT/h over the highest in free energy of the top and the two sides, with no tunnelling, diffusion or count of equivalent paths. Where two fragments meet, a constant is per site, and is to be multiplied by both coverages. The adsorbate's atoms vibrate harmonically on a rigid slab, with imaginary modes and those under 50 cm⁻¹ raised to that, which understates the entropy of what is loosely bound.", "°C": [200, 300, 400], "forward": {"rev-vdW-DF2_zero_point_change_to_the_top_eV": -0.06, "rev-vdW-DF2_prefactor_over_the_top_at_300_°C_per_s": "5.7e+12", "log10_rate_constant_per_s": {"rev-vdW-DF2": [4.6, 6.0, 7.1], "r²SCAN+rVV10": [4.0, 5.5, 6.7], "optB88-vdW": [4.3, 5.8, 6.9], "RPBE": [4.0, 5.6, 6.7], "range": [0.6, 0.5, 0.4], "range_without_RPBE": [0.6, 0.5, 0.4]}}, "backward": {"rev-vdW-DF2_zero_point_change_to_the_top_eV": -0.03, "rev-vdW-DF2_prefactor_over_the_top_at_300_°C_per_s": "1.1e+13", "log10_rate_constant_per_s": {"rev-vdW-DF2": [-3.5, -0.5, 1.5], "r²SCAN+rVV10": [-5.2, -1.9, 0.3], "optB88-vdW": [-4.2, -1.1, 1.0], "RPBE": [-4.2, -1.1, 1.0], "range": [1.7, 1.4, 1.2], "range_without_RPBE": [1.7, 1.4, 1.2]}}, "from_the_gas": {"about": "Of an ideal gas that is trapped at every collision, and then either leaves or takes this step, on 15 sites a nm².", "collisions_per_site_and_s_at_10_Pa": [16000.0, 14000.0, 13000.0], "log10_chance_per_collision": {"rev-vdW-DF2": [0.0, 0.0, 0.0], "r²SCAN+rVV10": [0.0, 0.0, 0.0], "optB88-vdW": [0.0, 0.0, 0.0], "RPBE": [-4.2, -4.1, -4.1], "range": [4.2, 4.1, 4.1], "range_without_RPBE": [0.0, 0.0, 0.0]}}}, "in_rev-vdW-DF2": {"apart": {"HCN*": "C to 2 Mo; N to 2 Mo and 1 Si", "CH*": "C to 2 Mo and 1 Si", "N*": "N to 2 Mo and 1 Si"}, "along_the_path": {"before": {"eV_against_the_top_on_the_structures_mesh": -0.78, "parting_C1–N3_Å": 1.36, "bonded": "C to 2 Mo; N to 2 Mo and 1 Si"}, "top": {"eV_against_the_top_on_the_structures_mesh": 0.0, "parting_C1–N3_Å": 1.86, "bonded": "C to 2 Mo and 1 Si; N to 2 Mo and 1 Si"}, "after": {"eV_against_the_top_on_the_structures_mesh": -0.52, "parting_C1–N3_Å": 2.41, "bonded": "C to 2 Mo and 1 Si; N to 2 Mo and 1 Si"}}, "at_the_top": {"bonds_to_the_slab_Å": {"C1–Si(s)": [2.0], "C1–Mo(s)": [2.13, 2.13], "N3–Si(s)": [1.88], "N3–Mo(s)": [2.05, 2.05]}, "own_bonds_Å": {"C1–H2": 1.09, "C1–N3": 1.86}, "bader_charge_e": -2.07, "bader_charges_e": {"C1": -0.87, "H2": 0.1, "N3": -1.3}, "work_function_eV": {"clean": 4.92, "with_it": 4.84}, "d_band_centre_of_the_bonded_atoms_when_clean_eV": -0.32, "largest_move_of_a_slab_atom_Å": 0.16, "wavenumbers_cm-1": "482i 315 334 449 466 572 703 880 3078", "structure_Å": "C1 0.00 0.00 0.38; H2 -0.11 0.10 1.46; N3 1.35 -1.26 0.17; Si(s) -1.15 1.06 -0.88; Mo(s) 1.65 0.47 -0.90; Mo(s) -0.34 -1.68 -0.90; Si(s) 2.50 -2.32 -0.86"}}, "notes": ["No barrier was sought between the gas and its adsorbed state."], "run_times": ["a search for a fragment's poses with the learned potential PET-MAD (57 atoms): 124 s on 16 vCPUs (Intel Xeon).", "a search for a step's saddles with the learned potential PET-MAD (57 atoms): 212 s on 16 vCPUs (AMD EPYC).", "rev-vdW-DF2 search for a saddle and its ends in our DFT code, with the learned potential PET-MAD choosing the steps, 2 runs (57 atoms): 372 to 503 s each on 16 vCPUs (AMD EPYC).", "rev-vdW-DF2 relaxation of a slab in our DFT code (54 atoms): 20 s on 16 vCPUs (AMD EPYC).", "rev-vdW-DF2 single point on a slab in our DFT code, with a search for lower electronic states, 3 runs (54 to 57 atoms): 14 to 209 s each on 16 vCPUs (AMD EPYC, Intel Xeon).", "r²SCAN+rVV10 single point on a slab in our DFT code, with a search for lower electronic states, 2 runs (54 to 57 atoms): 68 to 105 s each on 16 vCPUs (AMD EPYC, Intel Xeon).", "optB88-vdW single point on a slab in our DFT code, with a search for lower electronic states, 2 runs (54 to 57 atoms): 19 to 75 s each on 16 vCPUs (AMD EPYC, Intel Xeon).", "RPBE single point on a slab in our DFT code, with a search for lower electronic states, 2 runs (54 to 57 atoms): 15 to 16 s each on 16 vCPUs (AMD EPYC).", "searches for saddles and their ends with a learned potential, and not DFT (57 atoms): 21 s on one shared H100.", "rev-vdW-DF2 force constants of an adsorbate by finite differences in our DFT code (57 atoms): 243 s on 16 vCPUs (AMD EPYC)."]}